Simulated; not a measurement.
{"formula": "ScAgAuAl", "space_group": "F-43m", "property": "plasma frequency and Fermi velocity", "method": {"name": "r²SCAN", "program": "The DFT code and BoltzTraP2 26.3.1", "known_error": "In our tests on 28 metals, its plasma frequencies missed the measured ones by 13% in the median and were mostly too high, most of all in the magnets Fe and FeSn, at 1.7 and 2.6 times the measured."}, "notes": ["BoltzTraP2 interpolated the bands from 104 irreducible k-points. The sums over the Fermi surface are at 300 K, without spin–orbit coupling. The plasma frequency is Drude's, unscreened. All electrons are taken to have one mean free path λ, which isn't calculated. Correlations that make electrons heavier are left out."], "structure": {"cell": {"a": 6.544}, "sites": [["Sc", "4a", 0, 0, 0], ["Ag", "4c", 0.25, 0.25, 0.25], ["Au", "4d", 0.75, 0.75, 0.75], ["Al", "4b", 0.5, 0.5, 0.5]], "relaxed_in": "r²SCAN", "starting_structure": "a calculated one from the Alexandria database"}, "values": {"plasma_frequency_eV": 5.07, "rms_fermi_velocity_1e5_m_per_s": 6.96, "resistivity_times_mean_free_path_1e-16_ohm_m2": 13.7}, "ground_state": {"method": "r²SCAN", "program": "dft", "energy_above_hull_meV_per_atom": 62, "magnetic_order": "none"}, "notes_on_the_results": {"notes": ["On their own k-mesh, these sums have 0.36 states per eV and atom at the Fermi level."]}, "run_times": {"this_property": ["r²SCAN single point with band energies, 3 runs (4 atoms, 9×9×9 k-mesh): from 4 s (bands at 45 k-points) to 11 s (bands at 104 k-points) on 4 vCPUs (AMD EPYC), summing to 23 s.", "BoltzTraP2, band interpolation and Boltzmann transport, 2 runs (4 atoms, 4 bands): 10 s (45 irreducible k-points) and 11 s (104 irreducible k-points) on 4 vCPUs (Intel Xeon).", "Together these used 2.9 vCPU-minutes."]}}